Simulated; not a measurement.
{"formula": "InOF", "space_group": "P4_12_12", "property": "elastic stiffness", "method": {"name": "r²SCAN, from the stresses under strains of about 1% with the atoms relaxed, at 0 K", "program": "dft", "known_error": "In our tests of r²SCAN on semiconductors and insulators without moments, the bulk modulus was typically 6% from the measured one (167 crystals), and the shear modulus 4%, mostly too high (57)."}, "notes": ["The constants are the independent ones, in Voigt's notation, with x along a and y in the plane of a and b.", "The first three moduli are a polycrystal's, as Hill's means of Reuss's and Voigt's bounds, and they give the sound speeds and the Debye temperature. The hydrostatic bulk modulus is a single crystal's, in the limit of zero pressure. The minimum conductivity is Cahill's estimate of what vibrations alone would carry in the same solid fully disordered, at high temperature, and isn't the crystal's.", "An elastically stable crystal can still have unstable vibrations.", "The remaining notes are on the crystal's structure and ground state.", "The gap of an oxide of Zn, Cd, In or tetravalent Sn in r²SCAN is often half the real one."], "caution": "Some of these results are doubtful; see the notes after them.", "structure": {"cell": {"a": 4.989, "c": 6.591}, "sites": [["In", "4a", 0.0321, 0.0321, 0], ["O", "4a", 0.3275, 0.3275, 0], ["F", "4a", 0.7112, 0.7112, 0]], "relaxed_in": "r²SCAN", "starting_structure": "a calculated one from the Open Quantum Materials Database"}, "values": {"bulk_modulus_GPa": 132, "shear_modulus_GPa": 41.3, "young_modulus_GPa": 112, "poisson_ratio": 0.36, "elastically_stable": true, "elastic_constants_GPa": {"C11": 137, "C12": 115, "C13": 116, "C33": 281, "C44": 48.2, "C66": 93.1}, "density_g_per_cm3": 6.06, "hydrostatic_bulk_modulus_GPa": 125, "bulk_modulus_bounds_GPa": [125, 139], "shear_modulus_bounds_GPa": [30.8, 51.8], "universal_anisotropy_index": 3.5, "bulk_over_shear_modulus": 3.2, "young_moduli_along_x_y_z_GPa": [38.4, 38.4, 174], "linear_compressibilities_along_x_y_z_per_TPa": [3.75, 3.75, 0.47], "longitudinal_sound_speed_km_per_s": 5.55, "transverse_sound_speed_km_per_s": 2.61, "mean_sound_speed_km_per_s": 2.94, "debye_temperature_K": 366, "minimum_lattice_thermal_conductivity_W_per_m_K": 1.0}, "measured": ["Measured on InOF (Fddd): density 6.6 g/cm³."], "ground_state": {"method": "r²SCAN", "program": "dft", "energy_above_hull_meV_per_atom": 54, "magnetic_order": "none"}, "notes_on_the_results": {"notes": ["The crystal is so anisotropic that its polycrystal's shear modulus, and what follows from that, is only a rough guide.", "The remaining notes are on the crystal's structure and ground state.", "The crystal lies 54 meV per atom above another structure of this formula, one from the Materials Project in space group Fddd."]}, "run_times": {"this_property": ["r²SCAN relaxation in a fixed cell for the elastic constants, 2 runs (12 atoms, 96 k-points): 9 s (6 steps) and 16 s (5 steps) on 16 vCPUs.", "r²SCAN relaxation in a fixed cell for the elastic constants, 3 runs (12 atoms, 96 k-points): from 16 s (1 step) to 53 s (4 steps) on 4 vCPUs (Intel Xeon), summing to 2.0 min.", "Together these used 15 vCPU-minutes."]}}